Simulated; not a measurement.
{"property": "hyperfine couplings of a paramagnetic defect, as ESR and ENDOR would see them", "host": "monoclinic HfO₂", "formula": "HfO2", "defect": "Au on a site of Hf", "symbol": "Au_Hf", "charge": 2, "spin_S": "1/2", "method": "Every coupling is calculated by DFT, and not measured, in the plane-wave PAW program VASP 6.6.1 (a patched build), with the tensors as in Szász, Hornos, Marsman and Gali (Phys. Rev. B 88, 075202). Each is under its method's name: the screened hybrid HSE06; DD-PBE0, an unscreened hybrid with a share of 1/ε∞ = 0.22 of exact exchange (with ε∞ from r²SCAN in our DFT code); the meta-GGA r²SCAN; or the GGA PBEsol. With less exact exchange a trapped carrier tends to spread further. The cell has 144 sites, on r²SCAN's lattice from our DFT code, with the Γ point alone, a cutoff of 400 eV and the PAW files Au, Hf_sv and O. The starting structure and the spin came from an earlier search over sites, shapes and spins, in r²SCAN and HSE06 in our DFT code. HSE06 relaxed it at that spin, aiming at forces under 0.05 eV/Å. Each method was then made self-consistent at that one structure and spin, from HSE06's orbitals. The contact term includes VASP's perturbative term for the core's polarisation at Au and O, which VASP finds with a GGA's potential in every method. It leaves out the frozen core's polarisation at Hf. No quadrupole coupling is given for Au and Hf, as the field gradient there depends too much on the PAW file or on spin–orbit coupling. The calculation is scalar-relativistic, with no spin–orbit coupling, and so has no g shift and no orbital term. It has no vibrations either. Nuclear spins, moments and abundances are from EasySpin's table, after Stone (IAEA INDC(NDS)-0658 and 0650).", "lab_check": "For nuclei other than transition-metal guests' own, the method passed its check against 73 measured couplings of 45 centres: HSE06's median error in a coupling's size was 7%, with 65 within 30%. DD-PBE0's was 7%, r²SCAN's 10% and PBEsol's 19%. HSE06's median error in 16 measured quadrupole couplings' sizes was 8%, and 58 of 71 centres had the point group of their source's model. Signs weren't checked, and many of the measured values were read from abstracts or from others' tables. Another 8 measured centres have no finished calculation.", "known_error": "In tests in HSE06 on a few centres, the largest coupling of the atom with the most spin changed by up to 7% in a cell twice as large (5 centres, in SiC, AlN, Si₃N₄ and HfO₂), by up to 3% with a higher cutoff and finer grids (9 centres), and by under 1% when relaxed further (10). In the first two of those tests, weaker couplings changed by up to 11% and 6%. All of those were at the Γ point. For five more centres in smaller cells of InGaZnO₄, In₂O₃ and ZnO, three of them at a mean-value point, the higher cutoff and finer grids changed none by over 4%. In narrower gaps the spin reaches further, and the errors are larger: for Se⁺ in Si, in PBEsol, 512 sites on a mesh changed the nearest Si's coupling by about 20%, and a weaker one by over a factor of two. Each PAW file was tested on a few small radicals or free ions, against all-electron X2C in PySCF in the same functional, with the coupling's operator by our own code. Each isotope below has VASP's error in a for the worst test with s-like spin, and for the worst with pure p or d spin, whose a comes from polarisation alone, where there was such a test. Those errors are percentages of the all-electron HSE06 value, and a positive one lies on the side away from zero. With p or d spin, much of r²SCAN's and PBEsol's difference from HSE06 in a is this error in the core's treatment, so b and the atoms' spins compare the functionals more fairly. The field gradients weren't tested in that way. Quadrupole couplings of B, Zn, Ga, Ge and In may be somewhat off. Searching 47 defects again, with three times the random moves, found a state that was over 0.1 eV lower at 5 of their 154 stable charges (3%), all in oxides.", "definitions": "Couplings are for H = S·A·I, with the state's whole spin S, and include the sign of the isotope's magnetic moment. The isotropic part a is the contact term. The axial part b is half of the dipolar principal value of largest size, so an axial tensor has a + 2b along its axis and a − b across it. At g = 2, 28.0 MHz splits a line by 1 mT. Vzz is the electric field gradient's principal value of largest size, and η is |Vxx − Vyy|/|Vzz|. In the methods other than HSE06, b and Vzz are from the principal values whose axes lie nearest to HSE06's. An atom's spin is the net spin, in electrons, of all the space that is nearer to it than to any other atom, so a vacancy's is shared among its neighbours. The parts by angular momentum are those within its PAW sphere, which misses much of a diffuse orbital and can take in some of a neighbour's. Places are in Å from the defect's middle. They and the axes are in the Cartesian frame of the primitive cell below. A small v is a vacancy.", "structure_in_HSE06": {"in_words": "One Au lies on a 7-fold site of Hf, with 6 O at 1.96 to 2.07 Å.", "atoms_as_element_x_y_z_spin": ["Au 0.00 0.00 0.00 0.00", "O 0.71 -0.79 1.64 0.00", "O 1.71 0.96 0.04 0.00", "O -1.06 1.42 0.95 0.00", "O 0.94 -1.50 -0.96 0.03", "O -1.58 -1.15 0.59 0.02", "O -0.77 1.09 -1.59 0.06", "O -1.44 -1.32 -2.09 0.78"]}, "spin_on_all_atoms_by_element": {"HSE06": {"Au": 0.0, "Hf": -0.03, "O": 1.03}, "DD-PBE0": {"Au": 0.0, "Hf": -0.03, "O": 1.03}, "r²SCAN": {"Au": 0.0, "Hf": -0.03, "O": 1.04}, "PBEsol": {"Au": 0.0, "Hf": -0.03, "O": 1.03}}, "isotopes": {"¹⁹⁷Au": {"I": "3/2", "γ/2π_MHz/T": 0.741, "Q_barn": 0.547, "natural_abundance_percent": 100.0, "tests_on_radicals": {"with pure d spin": {"all_electron_a_in_HSE06_MHz": -179, "VASP's_error_percent": {"HSE06": -9, "PBEsol": 14}}, "with s-like spin": {"all_electron_a_in_HSE06_MHz": 2786, "VASP's_error_percent": {"HSE06": 5, "r²SCAN": 8, "PBEsol": 12}}, "VASP's_error_in_b_in_HSE06_percent": 25}}, "¹⁷O": {"I": "5/2", "γ/2π_MHz/T": -5.774, "Q_barn": -0.0256, "natural_abundance_percent": 0.038, "tests_on_radicals": {"with s-like spin": {"all_electron_a_in_HSE06_MHz": -275, "VASP's_error_percent": {"HSE06": 3, "r²SCAN": 15, "PBEsol": 6}}, "with pure p spin": {"all_electron_a_in_HSE06_MHz": -58.8, "VASP's_error_percent": {"HSE06": 5, "r²SCAN": 69, "PBEsol": 19}}, "VASP's_error_in_b_in_HSE06_percent": 2}}, "¹⁷⁷Hf": {"I": "7/2", "γ/2π_MHz/T": 1.728, "Q_barn": 3.37, "natural_abundance_percent": 18.6, "tests_on_radicals": {"with pure d spin": "none", "with s-like spin": {"all_electron_a_in_HSE06_MHz": 511, "VASP's_error_percent": {"HSE06": 10, "r²SCAN": 10, "PBEsol": 12}}, "VASP's_error_in_b_in_HSE06_percent": -7}}}, "about_the_shells": "No symmetry was imposed on the runs. The approximate point group has those of the crystal's operations that keep the nearby atoms within 0.07 Å (0.2 Å in a flexible network, if its bonds match), and the main spins and their couplings within 15%, in HSE06 or on a mesh if one was run. Spins and tensors are averaged over it, since the supercell and its k-point often have less symmetry than the defect. Where they split like nuclei by more than that, the group found is too low. A shell is the nuclei of one element that lie about as far from the defect's middle and whose principal values match within about 5% of the largest, by symmetry or by chance. Its values are their mean, and its place, neighbours and axis are those of one of them. Only the defect's own atoms, those with the most spin and the most strongly coupled are given, and none that lies nearly as close to the defect's image in the next cell. The values are for one frozen structure, whose spin can be gathered on fewer atoms than ESR finds. A real centre that hops or tunnels between like distortions shows their average, and one on another of the host's sites may differ.", "approximate_point_group": "C1", "shells": [{"nucleus": "¹⁹⁷Au", "count": 1, "role": "the defect's own", "place_Å": "0.00 0.00 0.00", "from_the_nearest_atom_with_the_most_spin_Å": 2.86, "neighbours": "6 O at 1.96 to 2.07 Å", "spin_on_each_atom": {"HSE06": -0.002, "DD-PBE0": -0.002, "r²SCAN": -0.002, "PBEsol": -0.003}, "spin_in_its_sphere_in_HSE06": {"s": -0.001, "p": -0.002}, "isotropic_a_MHz": {"HSE06": -3.27, "DD-PBE0": -3.05, "r²SCAN": -3.16, "PBEsol": -2.34}, "core's_part_of_a_in_HSE06_MHz": -0.11, "axial_b_MHz": {"HSE06": 0.11, "DD-PBE0": 0.11, "r²SCAN": 0.09, "PBEsol": 0.07}, "principal_values_in_HSE06_MHz": [-3.49, -3.27, -3.05]}, {"nucleus": "¹⁷O", "count": 1, "role": "the one with the most spin in HSE06", "place_Å": "-1.44 -1.32 -2.09", "neighbours": "3 Hf at 2.15 to 2.20 Å", "spin_on_each_atom": {"HSE06": 0.78, "DD-PBE0": 0.763, "r²SCAN": 0.68, "PBEsol": 0.52}, "spin_in_its_sphere_in_HSE06": {"s": 0.012, "p": 0.644}, "isotropic_a_MHz": {"HSE06": -49.2, "DD-PBE0": -46.3, "r²SCAN": -86.7, "PBEsol": -22.1}, "core's_part_of_a_in_HSE06_MHz": 103, "axial_b_MHz": {"HSE06": -120, "DD-PBE0": -118, "r²SCAN": -106, "PBEsol": -79.1}, "principal_values_in_HSE06_MHz": [-289, 71.2, 70.6], "axis_of_b_in_HSE06": "0.49 0.55 0.68", "quadrupole_coupling_eQVzz/h_MHz": {"HSE06": -13.0, "DD-PBE0": -12.7, "r²SCAN": -10.9, "PBEsol": -7.32}, "η_in_HSE06": 0.05}, {"nucleus": "¹⁷O", "count": 1, "place_Å": "-3.02 -3.32 -2.58", "from_the_nearest_atom_with_the_most_spin_Å": 2.59, "neighbours": "3 Hf at 2.06 to 2.11 Å", "spin_on_each_atom": {"HSE06": 0.096, "DD-PBE0": 0.102, "r²SCAN": 0.123, "PBEsol": 0.139}, "spin_in_its_sphere_in_HSE06": {"s": 0.002, "p": 0.085}, "isotropic_a_MHz": {"HSE06": -13.6, "DD-PBE0": -12.8, "r²SCAN": -19.2, "PBEsol": -9.47}, "core's_part_of_a_in_HSE06_MHz": 13.9, "axial_b_MHz": {"HSE06": -16.4, "DD-PBE0": -17.4, "r²SCAN": -20.2, "PBEsol": -21.6}, "principal_values_in_HSE06_MHz": [-46.4, 3.07, 2.7], "axis_of_b_in_HSE06": "0.65 0.76 -0.04", "quadrupole_coupling_eQVzz/h_MHz": {"HSE06": -0.83, "DD-PBE0": -0.95, "r²SCAN": -1.31, "PBEsol": -1.55}, "η_in_HSE06": 0.87}, {"nucleus": "¹⁷O", "count": 1, "place_Å": "-0.77 1.09 -1.59", "from_the_nearest_atom_with_the_most_spin_Å": 2.55, "neighbours": "1 Au at 2.07 Å and 3 Hf at 2.23 to 2.54 Å", "spin_on_each_atom": {"HSE06": 0.055, "DD-PBE0": 0.057, "r²SCAN": 0.063, "PBEsol": 0.065}, "spin_in_its_sphere_in_HSE06": {"s": 0.002, "p": 0.05}, "isotropic_a_MHz": {"HSE06": -11.7, "DD-PBE0": -11.2, "r²SCAN": -13.2, "PBEsol": -7.78}, "core's_part_of_a_in_HSE06_MHz": 8.19, "axial_b_MHz": {"HSE06": -9.48, "DD-PBE0": -9.76, "r²SCAN": -10.5, "PBEsol": -10.1}, "principal_values_in_HSE06_MHz": [-30.7, -2.8, -1.71], "axis_of_b_in_HSE06": "0.19 0.97 0.13", "quadrupole_coupling_eQVzz/h_MHz": {"HSE06": -8.15, "DD-PBE0": -8.08, "r²SCAN": -7.81, "PBEsol": -7.57}, "η_in_HSE06": 0.21}, {"nucleus": "¹⁷⁷Hf", "count": 1, "place_Å": "-1.90 0.35 -3.37", "from_the_nearest_atom_with_the_most_spin_Å": 2.15, "neighbours": "7 O at 2.02 to 2.24 Å", "spin_on_each_atom": {"HSE06": -0.011, "DD-PBE0": -0.011, "r²SCAN": -0.011, "PBEsol": -0.008}, "spin_in_its_sphere_in_HSE06": {"p": -0.001, "d": -0.011}, "isotropic_a_MHz": {"HSE06": -18.2, "DD-PBE0": -17.7, "r²SCAN": -17.6, "PBEsol": -13.2}, "axial_b_MHz": {"HSE06": -0.64, "DD-PBE0": -0.61, "r²SCAN": -0.58, "PBEsol": -0.47}, "principal_values_in_HSE06_MHz": [-19.4, -18.1, -16.9]}, {"nucleus": "¹⁷O", "count": 1, "place_Å": "0.94 -1.50 -0.96", "from_the_nearest_atom_with_the_most_spin_Å": 2.64, "neighbours": "1 Au at 2.01 Å and 2 Hf at 2.16 to 2.22 Å", "spin_on_each_atom": {"HSE06": 0.032, "DD-PBE0": 0.033, "r²SCAN": 0.042, "PBEsol": 0.049}, "spin_in_its_sphere_in_HSE06": {"s": 0.001, "p": 0.029}, "isotropic_a_MHz": {"HSE06": -5.78, "DD-PBE0": -5.47, "r²SCAN": -7.4, "PBEsol": -4.6}, "core's_part_of_a_in_HSE06_MHz": 4.79, "axial_b_MHz": {"HSE06": -5.82, "DD-PBE0": -6.01, "r²SCAN": -7.15, "PBEsol": -7.76}, "principal_values_in_HSE06_MHz": [-17.4, 0.3, -0.22], "axis_of_b_in_HSE06": "0.95 -0.11 0.31", "quadrupole_coupling_eQVzz/h_MHz": {"HSE06": -11.1, "DD-PBE0": -11.0, "r²SCAN": -10.5, "PBEsol": -10.1}, "η_in_HSE06": 0.39}, {"nucleus": "¹⁷⁷Hf", "count": 2, "place_Å": "0.37 -2.26 -2.90", "from_the_nearest_atom_with_the_most_spin_Å": 2.19, "neighbours": "7 O at 2.01 to 2.29 Å", "spin_on_each_atom": {"HSE06": -0.01, "DD-PBE0": -0.01, "r²SCAN": -0.01, "PBEsol": -0.008}, "spin_in_its_sphere_in_HSE06": {"p": -0.001, "d": -0.009}, "isotropic_a_MHz": {"HSE06": -14.9, "DD-PBE0": -14.5, "r²SCAN": -14.4, "PBEsol": -11.2}, "axial_b_MHz": {"HSE06": 0.77, "DD-PBE0": 0.76, "r²SCAN": 0.75, "PBEsol": 0.58}, "principal_values_in_HSE06_MHz": [-16.3, -14.9, -13.3]}, {"nucleus": "¹⁷O", "count": 1, "place_Å": "-0.78 -1.21 -4.52", "from_the_nearest_atom_with_the_most_spin_Å": 2.52, "neighbours": "4 Hf at 2.15 to 2.24 Å", "spin_on_each_atom": {"HSE06": 0.025, "DD-PBE0": 0.027, "r²SCAN": 0.032, "PBEsol": 0.037}, "spin_in_its_sphere_in_HSE06": {"s": 0.001, "p": 0.024}, "isotropic_a_MHz": {"HSE06": -6.08, "DD-PBE0": -5.86, "r²SCAN": -7.13, "PBEsol": -4.41}, "core's_part_of_a_in_HSE06_MHz": 3.84, "axial_b_MHz": {"HSE06": -4.97, "DD-PBE0": -5.13, "r²SCAN": -5.95, "PBEsol": -6.2}, "principal_values_in_HSE06_MHz": [-16.0, -1.15, -1.05], "axis_of_b_in_HSE06": "-0.42 -0.33 0.85", "quadrupole_coupling_eQVzz/h_MHz": {"HSE06": -0.59, "DD-PBE0": -0.59, "r²SCAN": -0.57, "PBEsol": -0.49}, "η_in_HSE06": 0.85}], "agreement_between_methods": {"about": "Each is against HSE06. The overlap is 1 − Σ|s − s′|/Σ(|s| + |s′|) over all atoms, and is 1 where their spins are the same. The counts and the mean are over the shells above that have a principal value of 5 MHz or more in HSE06, and the mean is of the changes' sizes, in the principal value whose axis lies nearest to that of HSE06's largest. DD-PBE0 has nearly HSE06's share of exact exchange in this host, so their agreement is little test.", "DD-PBE0": {"overlap_of_the_atoms'_spins": 0.98, "shells_with_the_same_sign_of_a": "7 of 7", "same_strongest_shell": true, "mean_change_in_the_largest_principal_value_percent": 2}, "r²SCAN": {"overlap_of_the_atoms'_spins": 0.91, "shells_with_the_same_sign_of_a": "7 of 7", "same_strongest_shell": true, "mean_change_in_the_largest_principal_value_percent": 13}, "PBEsol": {"overlap_of_the_atoms'_spins": 0.76, "shells_with_the_same_sign_of_a": "7 of 7", "same_strongest_shell": true, "mean_change_in_the_largest_principal_value_percent": 19}}, "host_crystal": {"space_group": "P2_1/c", "primitive_cell_Å": ["5.1136 0.0000 -0.0068", "0.0000 5.1816 0.0000", "-0.8647 0.0000 5.2237"], "supercell_matrix": [[-1, 2, -1], [1, 2, 1], [2, -1, -1]], "nearest_image_Å": 12.4}, "run_times": ["a rough start in PBEsol or PBEsol+U, an HSE06 relaxation, and the couplings in HSE06 and then in the three other methods, in VASP (144 atoms): 7,784 s on 16 vCPUs (AMD EPYC)."]}